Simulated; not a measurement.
{"material": "AlN with Ca on 25% of the cation sites and Ta on 12.5% of the cation sites, stress-free", "wanted": "its permittivity, stiffness and piezoelectric constants", "series": ["AlN with 12 X on cation sites and 6 Ta on cation sites, in a cell of 48 formula units, stress-free: the element X changes", "AlN with 12 Ca on cation sites and 6 X on cation sites, in a cell of 48 formula units, stress-free: the element X changes", "AlN with 2n Ca on cation sites and n Ta on cation sites, in a cell of 48 formula units, stress-free: the number n changes"], "method": "Plane-wave PAW DFT in our DFT code, at 0 K, in a neutral periodic cell of 48 formula units, Al30Ca12Ta6N48, with a smooth cutoff centred at 570 eV (510 in HSE06). Structures were searched with the learned potential PET-MAD, and relaxed on the forces of r²SCAN+rVV10. The cations are in one fixed quasi-random arrangement. The cell's a and c are relaxed, and it keeps its hexagonal shape. Values in r²SCAN, PBEsol, LDA and HSE06 are each relaxed again in that functional, on its own lattice. Gaps are between the last filled and the first empty level on four k-points that include Γ, after a search for lower electronic states. Optical permittivities and Born charges are by perturbation theory, on k-points that our DFT code refines. The ions' harmonic response, the stiffness and the Berry phases are by finite differences on the k-point (¼, ¼, ¼), and in HSE06 on those four points.", "definitions": "Permittivities are relative and at fixed strain, stiffnesses are at fixed field, and piezoelectric constants are the proper ones. All are those of one domain, with no part from moving walls, hopping defects or a change of phase. Axis 3 is c, from a cation to the anion that it bonds along c, and the tensors are averaged about it. d33f = e33/C33 and e31f = e31 − e33·C13/C33 are a clamped film's, kt² = e33²/(e33² + ε₀·ε33·C33), and the sound speed is the longitudinal one at open circuit. The effective polar frequency is that at which one vibration with all the Born charges' strength would give the ions' part of the permittivity. The shifts are means along axis 3, for a field or a strain along it, and linearity is tested only there. Coordinations are Hoppe's effective ones.", "known_errors": ["Mean errors of r²SCAN+rVV10 against measurements at room temperature, with marks that were set beforehand: undoped wurtzites' stiffness, 5% on 15 values (mark 10%); undoped wurtzites' piezoelectric constants, 17% on 6 values (mark 20%); undoped wurtzites' static permittivity, 8% on 5 values (mark 15%); AlScN's stiffness, 5% on 14 values (mark 10%) and 8% on 6 changes with doping (mark 50%); AlScN's piezoelectric constants e, 10% on 11 values (mark 20%) and 22% on 2 changes with doping (mark 50%); AlScN's piezoelectric constants d, 13% on 7 values (mark 30%); d33 in wurtzite alloys other than AlScN, 57% on 4 values (mark 30%), which misses; their gain in d33, 37% on 6 changes with doping (mark 50%); AlN alloys' coupling, 36% on 7 values (mark 30%) and 65% on 2 changes with doping (mark 50%), which misses; AlN alloys' sound speed, 6% on 5 values (mark 7%) and 20% on 3 changes with doping (mark 50%); AlN alloys' static permittivity, 19% on 8 values (mark 20%); wurtzites' optical permittivity, 12% on 11 values (mark 10%) and 37% on 5 changes with doping (mark 50%), which misses.", "For AlN and its alloys alone, the sizes were off by these amounts: static permittivity −35 to +15% (9 values); constants e −13 to +24% (14 values); constants d −22 to +28% (9 values); coupling −4 to +94% (7 values); stiffness −16 to +14% (19 values); optical permittivity −6 to −3% (3 values).", "Most alloys' measured values are films' or resonators', and laboratories differ by up to about half, so that error may not all be the method's. Strained films, GaN's piezoelectric constants and hosts other than AlN, GaN and ZnO weren't checked against measurements.", "Against denser k-meshes, in three alloys, the semilocal permittivities, stiffnesses and e33 moved by 0.2% at most, and the shears' e by under 2%.", "In 8 polar cells VASP, along our DFT code's patterns of shifts, differed on average by 12.6% in the ions' part of ε33, 1.2% in e33 and 0.3% in C33.", "In 12 nitride alloys, the standard deviation between two or three quasi-random arrangements was 0 to 8% in e33, 1 to 12% in d33f and 0 to 5% in ε33."], "phases": {"wurtzite": {"static_permittivity_33": {"r²SCAN+rVV10": 13.77, "r²SCAN": 13.44, "PBEsol": 14.62, "LDA": 14.81, "HSE06": 13.26}, "static_permittivity_11": {"r²SCAN+rVV10": 10.91, "r²SCAN": 11.04, "PBEsol": 11.66, "LDA": 11.41, "HSE06": 10.87}, "optical_permittivity_33": {"r²SCAN+rVV10": 5.27, "r²SCAN": 5.22, "PBEsol": 5.82, "LDA": 5.82, "HSE06": 4.97}, "optical_permittivity_11": {"r²SCAN+rVV10": 5.08, "r²SCAN": 5.04, "PBEsol": 5.58, "LDA": 5.56, "HSE06": 4.8}, "e33_C_per_m2": {"r²SCAN+rVV10": 2.19, "r²SCAN": 1.97, "PBEsol": 2.25, "LDA": 2.35, "HSE06": 1.82}, "e31_C_per_m2": {"r²SCAN+rVV10": -0.42, "r²SCAN": -0.4, "PBEsol": -0.42, "LDA": -0.45, "HSE06": -0.38}, "e15_C_per_m2": {"r²SCAN+rVV10": -0.3, "r²SCAN": -0.28, "PBEsol": -0.3, "LDA": -0.32, "HSE06": -0.28}, "d33_pm_per_V": {"r²SCAN+rVV10": 27.5, "r²SCAN": 27.3, "PBEsol": 31.4, "LDA": 27.6, "HSE06": 27.0}, "d31_pm_per_V": {"r²SCAN+rVV10": -8.6, "r²SCAN": -8.7, "PBEsol": -9.8, "LDA": -8.7, "HSE06": -8.6}, "d15_pm_per_V": {"r²SCAN+rVV10": -4.5, "r²SCAN": -4.4, "PBEsol": -4.7, "LDA": -4.7, "HSE06": -4.3}, "d33f_pm_per_V": {"r²SCAN+rVV10": 15.67, "r²SCAN": 14.76, "PBEsol": 17.53, "LDA": 16.05, "HSE06": 14.1}, "e31f_C_per_m2": {"r²SCAN+rVV10": -1.92, "r²SCAN": -1.82, "PBEsol": -2.02, "LDA": -2.0, "HSE06": -1.74}, "thickness_coupling_kt2_percent": {"r²SCAN+rVV10": 22.0, "r²SCAN": 19.7, "PBEsol": 23.4, "LDA": 22.4, "HSE06": 17.9}, "C33_GPa": {"r²SCAN+rVV10": 140, "r²SCAN": 134, "PBEsol": 128, "LDA": 147, "HSE06": 129}, "C11_GPa": {"r²SCAN+rVV10": 238, "r²SCAN": 236, "PBEsol": 224, "LDA": 237, "HSE06": 236}, "C12_GPa": {"r²SCAN+rVV10": 116, "r²SCAN": 112, "PBEsol": 112, "LDA": 121, "HSE06": 112}, "C13_GPa": {"r²SCAN+rVV10": 96, "r²SCAN": 96, "PBEsol": 91, "LDA": 97, "HSE06": 97}, "C44_GPa": {"r²SCAN+rVV10": 67, "r²SCAN": 65, "PBEsol": 64, "LDA": 69, "HSE06": 65}, "sound_speed_along_c_km_per_s": {"r²SCAN+rVV10": 6.47, "r²SCAN": 6.25, "PBEsol": 6.26, "LDA": 6.55, "HSE06": 6.07}, "gap_eV": {"r²SCAN+rVV10": 2.05, "r²SCAN": 2.06, "PBEsol": 1.75, "LDA": 1.72, "HSE06": 2.95}, "lattice_constants_A": {"r²SCAN+rVV10": [3.316, 5.171], "r²SCAN": [3.318, 5.205], "PBEsol": [3.321, 5.157], "LDA": [3.297, 5.083], "HSE06": [3.315, 5.205]}, "what_explains_them_in_r²SCAN+rVV10": {"c_over_a": 1.56, "mean_u": 0.3917, "least_and_most_buckling_of_a_column_A": [-0.07, 0.79], "volume_per_cation_site_A3": 24.62, "density_g_per_cm3": 4.284, "by_element": {"Al": {"coordination": 3.8, "bond_A": 1.908, "bader_charge_e": 2.48, "born_charge_11_33_e": [2.67, 2.67], "shift_against_N_pm_per_MV_per_cm": 0.33, "shift_against_N_pm_per_percent_of_strain": 0.52}, "Ta": {"coordination": 4.0, "bond_A": 1.965, "bader_charge_e": 2.49, "born_charge_11_33_e": [3.94, 4.54], "shift_against_N_pm_per_MV_per_cm": 0.42, "shift_against_N_pm_per_percent_of_strain": 2.43}, "Ca": {"coordination": 3.9, "bond_A": 2.27, "bader_charge_e": 1.43, "born_charge_11_33_e": [2.16, 2.3], "shift_against_N_pm_per_MV_per_cm": 0.5, "shift_against_N_pm_per_percent_of_strain": 2.69}, "N": {"coordination": 3.3, "bond_A": 1.94, "bader_charge_e": -2.22, "born_charge_11_33_e": [-2.7, -2.81]}}, "largest_shear_stress_that_the_held_shape_leaves_GPa": 1.7, "effective_polar_frequency_11_33_per_cm": [511, 438], "ions'_part_of_the_permittivity_33": {"linear": 8.5, "between fields of ±1 MV/cm": 8.52}, "with_the_ions_clamped": {"e33_C_per_m2": -0.45, "C33_GPa": 359}, "ions'_part_of_e33_C_per_m2": {"linear": 2.64, "between strains of ±0.5%": 2.63}}}}, "changes": {"from": "AlN, stress-free", "the wurtzite phase's static permittivity along c": {"r²SCAN+rVV10": 4.62, "r²SCAN": 4.27, "PBEsol": 4.83, "LDA": 5.28, "HSE06": 4.11, "methods_agree_on_the_sign": "yes"}, "the wurtzite phase's e33, in C/m²": {"r²SCAN+rVV10": 0.68, "r²SCAN": 0.51, "PBEsol": 0.66, "LDA": 0.71, "HSE06": 0.29, "methods_agree_on_the_sign": "yes"}, "the wurtzite phase's d33 with its plane clamped, in pm/V": {"r²SCAN+rVV10": 11.75, "r²SCAN": 10.95, "PBEsol": 13.05, "LDA": 11.62, "HSE06": 10.08, "methods_agree_on_the_sign": "yes"}, "the wurtzite phase's thickness coupling kt², in %": {"r²SCAN+rVV10": 15.2, "r²SCAN": 13.3, "PBEsol": 15.8, "LDA": 14.5, "HSE06": 10.8, "methods_agree_on_the_sign": "yes"}, "the wurtzite phase's C33, in GPa": {"r²SCAN+rVV10": -244, "r²SCAN": -250, "PBEsol": -226, "LDA": -224, "HSE06": -252, "methods_agree_on_the_sign": "yes"}}, "r²SCAN+rVV10_structure_of_the_wurtzite_phase": {"cell_A": [[9.947, 0.0, 0.0], [0.0, 11.486, 0.0], [0.0, 0.0, 10.343]], "fractional_positions": {"Al": "0.0054 0.0098 0.9811; 0.1679 0.2469 0.9897; 0.9894 0.0028 0.5102; 0.1543 0.2556 0.4992; 0.9940 0.1688 0.7508; 0.1550 0.4119 0.7600; 0.9932 0.6803 0.2689; 0.1681 0.9308 0.2617; 0.9851 0.4754 0.5137; 0.9780 0.6485 0.7030; 0.1690 0.9351 0.7571; 0.3416 0.1716 0.2717; 0.5137 0.4138 0.2643; 0.5138 0.2522 0.4922; 0.3421 0.4970 0.0079; 0.5056 0.7379 0.9369; 0.5122 0.9271 0.2820; 0.5097 0.9137 0.7616; 0.8302 0.2448 0.9857; 0.6676 0.1591 0.2682; 0.6740 0.0003 0.5119; 0.8292 0.2496 0.5072; 0.6772 0.1564 0.7487; 0.8204 0.4061 0.7525; 0.6585 0.4997 0.9975; 0.8294 0.9235 0.2717; 0.6846 0.4918 0.5060; 0.8290 0.7563 0.5075; 0.6731 0.6591 0.7586; 0.8428 0.9181 0.7520", "Ta": "0.0016 0.1570 0.2451; 0.1637 0.7603 0.4807; 0.3352 0.1703 0.7357; 0.3377 0.6734 0.2375; 0.2778 0.6674 0.7830; 0.6747 0.6707 0.2524", "Ca": "0.1539 0.4197 0.2217; 0.9978 0.5095 0.9598; 0.1397 0.7695 0.0195; 0.3489 0.0080 0.0093; 0.5132 0.2551 0.0042; 0.3350 0.0047 0.4933; 0.4961 0.4272 0.7414; 0.3197 0.4797 0.4856; 0.5045 0.7379 0.5209; 0.6855 0.9897 0.0058; 0.8425 0.4193 0.2358; 0.8588 0.7367 0.9888", "N": "0.9991 0.9934 0.1916; 0.1726 0.2173 0.1777; 0.9953 0.1603 0.4388; 0.1220 0.4009 0.4377; 0.0048 0.0089 0.6898; 0.1551 0.2532 0.6876; 0.0022 0.1754 0.9377; 0.1875 0.4055 0.9501; 0.9956 0.5570 0.1672; 0.1616 0.7651 0.2415; 0.9930 0.6627 0.4762; 0.1312 0.9217 0.4366; 0.9864 0.4815 0.7012; 0.2049 0.7929 0.6566; 0.0862 0.6697 0.8429; 0.1602 0.9405 0.9323; 0.3396 0.0038 0.2451; 0.5079 0.2483 0.2306; 0.3285 0.2055 0.4523; 0.5325 0.4127 0.4477; 0.3438 0.0027 0.7181; 0.5112 0.2282 0.6805; 0.3211 0.1862 0.9140; 0.4979 0.4393 0.9554; 0.3581 0.5071 0.2059; 0.5064 0.7609 0.2281; 0.3190 0.6694 0.4228; 0.5282 0.9192 0.4580; 0.2863 0.5187 0.7055; 0.4920 0.7340 0.7426; 0.3375 0.6626 0.9763; 0.5083 0.8938 0.9371; 0.6709 0.0009 0.2281; 0.8354 0.2213 0.1804; 0.6769 0.1638 0.4526; 0.8312 0.4052 0.4580; 0.6760 0.9926 0.6978; 0.8353 0.2446 0.6900; 0.6890 0.1660 0.9220; 0.8046 0.4035 0.9406; 0.6506 0.5140 0.1884; 0.8375 0.7660 0.2208; 0.6980 0.6511 0.4355; 0.8371 0.9175 0.4567; 0.6930 0.5127 0.6850; 0.8269 0.7507 0.6922; 0.6665 0.6536 0.9409; 0.8728 0.9153 0.9255"}}, "run_times": ["one phase's search with PET-MAD, and its r²SCAN+rVV10 relaxations in our DFT code, 2 runs (96 atoms): 152 to 361 s each on 8 vCPUs (AMD EPYC).", "r²SCAN+rVV10 relaxations and responses to fields and strains, for 1 phase, in our DFT code (96 atoms): 789 s on 16 vCPUs (AMD EPYC).", "the phases relaxed again in r²SCAN, in our DFT code, with steps from PET-MAD (96 atoms): 58 s on 8 vCPUs (AMD EPYC).", "r²SCAN relaxations and responses to fields and strains, for 1 phase, in our DFT code (96 atoms): 500 s on 16 vCPUs (AMD EPYC).", "the phases relaxed again in PBEsol, in our DFT code, with steps from PET-MAD (96 atoms): 58 s on 8 vCPUs (AMD EPYC).", "PBEsol relaxations and responses to fields and strains, for 1 phase, in our DFT code (96 atoms): 419 s on 16 vCPUs (AMD EPYC).", "the phases relaxed again in LDA, in our DFT code, with steps from PET-MAD (96 atoms): 86 s on 8 vCPUs (AMD EPYC).", "LDA relaxations and responses to fields and strains, for 1 phase, in our DFT code (96 atoms): 562 s on 16 vCPUs (Intel Xeon).", "HSE06 relaxations and responses to fields and strains, for 1 phase, in our DFT code (96 atoms): 183 s on one H200."]}